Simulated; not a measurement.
{"formula": "C12H22Cl2CoN2O12", "space_group": "P-1", "property": "magnetic ordering temperature, exchange couplings and magnons", "method": {"name": "r²SCAN+U+rVV10 (U = 2.3 eV on Co) fit to collinear orders' energies, with a classical Monte Carlo", "program": "The DFT code and UppASD 6.0.2", "known_error": "On oxides and fluorides with a U it was mostly too low, and came within a quarter of the measured ordering temperature for 7 of 9 in our first test but only 1 of 11 in a second, where it gave 0.1 to 2 times the measured one, and it was far too high for a ferromagnetic iodide."}, "notes": ["These values belong to the calculated collinear order, which may well not be the real one, and another order would have others.", "The couplings are from the energies of collinear orders, with the relaxed crystal held. 14 runs were made, in cells of up to 102 atoms. The k-meshes have 12 points.", "The remaining notes are on the crystal's structure and ground state.", "In our tests on oxides, the gap in r²SCAN with a U missed measured ones by 0.5 eV on average, and was about as often too wide as too narrow.", "r²SCAN+U+rVV10 can choose the wrong magnetic order, or give one to a crystal that really has none."], "caution": "The crystal's structure or ground state is in some doubt; see the notes after the results.", "values": {"curie_temperature_K": null}, "structure": {"cell": {"a": 6.918, "b": 7.158, "c": 11.362, "alpha": 87.33, "beta": 77.13, "gamma": 64.48}, "sites": [["N", "2i", 0.1913, 0.7183, 0.5513], ["H", "2i", 0.0527, 0.2764, 0.5266], ["H", "2i", 0.0661, 0.4376, 0.7463], ["H", "2i", 0.0796, 0.6385, 0.6901], ["H", "2i", 0.1339, 0.6388, 0.877], ["H", "2i", 0.2458, 0.5657, 0.9881], ["H", "2i", 0.2239, 0.3285, 0.13], ["H", "2i", 0.2419, 0.0988, 0.8452], ["H", "2i", 0.2989, 0.1473, 0.967], ["H", "2i", 0.414, 0.9109, 0.2521], ["H", "2i", 0.3915, 0.162, 0.5784], ["H", "2i", 0.4776, 0.2175, 0.0709], ["Co", "1a", 0, 0, 0], ["C", "2i", 0.0445, 0.866, 0.2507], ["C", "2i", 0.0924, 0.7523, 0.4588], ["C", "2i", 0.1656, 0.8232, 0.3498], ["C", "2i", 0.3537, 0.8556, 0.3363], ["C", "2i", 0.3696, 0.7507, 0.5361], ["C", "2i", 0.4603, 0.8173, 0.4305], ["O", "2i", 0.0261, 0.5836, 0.7656], ["O", "2i", 0.1081, 0.9489, 0.16], ["O", "2i", 0.1151, 0.1825, 0.7341], ["O", "2i", 0.1774, 0.6863, 0.9423], ["O", "2i", 0.2859, 0.0401, 0.9215], ["O", "2i", 0.3352, 0.3132, 0.0554], ["Cl", "2i", 0.4931, 0.7054, 0.658]], "relaxed_in": "r²SCAN+U+rVV10 (U = 2.3 eV on Co)", "starting_structure": "a measured one from the Crystallography Open Database"}, "ground_state": {"method": "r²SCAN+U+rVV10", "program": "dft", "energy_above_hull_meV_per_atom": 154, "magnetic_order": "ferromagnetic", "kind_of_order_is_decided_in_this_method": false}, "notes_on_the_results": {"notes": ["They are fitted to E = −Σ J e·e over pairs of unit vectors, so a positive J favours parallel spins. There are 4 couplings, out to 11.4 Å, which take in those of longer bonds. The fit misses the energies by 0.00 meV per spin, where those energies span 0.01 meV per spin. The spins are Co 3.0 μB, by the orders' net moments.", "No coupling reaches 0.01 meV, so its spins are as good as free, and there are no values.", "The remaining notes are on the crystal's structure and ground state.", "Its volume ends 7% smaller than in the measured structure from which it began. The calculation leaves out thermal and zero-point expansion.", "The magnetic order is undecided, since the lowest states are too close to rank with confidence."]}, "run_times": {"this_property": ["r²SCAN+U+rVV10 single point, 14 runs (102 atoms, 12 k-points, spin-polarised): 15 to 42 s each on 16 vCPUs, summing to 6.3 min."]}}